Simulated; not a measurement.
{"formula": "CoCl2·2H2O", "space_group": "C2/m", "property": "dielectric response", "method": {"name": "r²SCAN+U+rVV10 (U = 2.3 eV on Co) finite displacements for the vibrations and the Born charges, by forces and Berry phases, and HSE06 perturbation theory for the electronic permittivity, at 0 K, in its magnetic order", "program": "dft", "known_error": "In our tests of this method on magnetic insulators in which HSE06 gave a value, most of them with a U, the electronic permittivity was typically 5% from the measured one (12 crystals, whose mean errors reached 10%), and the static one typically 7% (15, many measured at room temperature, whose mean errors reached 21%), but no tested crystal was molecular or hydrogen-bonded or was made of layers or chains."}, "notes": ["Perturbation theory here doesn't take r²SCAN with spin, so the electronic permittivity is HSE06's, on the same structure.", "Harmonic stretches of bonds to H lie several per cent above the real ones.", "Any group that turns in the real crystal, and would add to the static permittivity, is held here in one orientation.", "The indices and the reflectance, at normal incidence, hold well below the gap and above the vibrations, and the polarisability is by Clausius and Mossotti's relation. A single permittivity is a mean over directions, and the single index and the reflectance follow from the mean electronic permittivity. The principal indices are listed lowest first, and the birefringence is their spread.", "Tensors have x along a and y in the plane of a and b, and a Born tensor is that of the atom at its site's listed position, with a row for each direction of the field.", "The listed frequencies are harmonic, at Γ and transverse, with each degenerate set given once, and a negative one is imaginary. Stability away from Γ wasn't calculated.", "The remaining notes are on the crystal's structure and ground state.", "In our tests on oxides, the gap in r²SCAN with a U missed measured ones by 0.5 eV on average, and was about as often too wide as too narrow.", "r²SCAN+U+rVV10 can choose the wrong magnetic order, or give one to a crystal that really has none."], "caution": "Some of these results are doubtful; see the notes after them.", "structure": {"cell": {"a": 7.231, "b": 8.457, "c": 3.51, "beta": 97.61}, "sites": [["Co", "2a", 0, 0, 0], ["O", "4g", 0, 0.2395, 0], ["H", "8j", 0.09, 0.3074, 0.1532], ["Cl", "4i", 0.2419, 0, 0.5619]], "relaxed_in": "r²SCAN+U+rVV10 (U = 2.3 eV on Co)", "starting_structure": "a measured one from the Crystallography Open Database"}, "values": {"static_permittivity": 7.62, "electronic_permittivity": 2.84, "ionic_permittivity": 4.78, "refractive_index": 1.68, "principal_refractive_indices": [1.645, 1.668, 1.739], "birefringence": 0.094, "reflectance_below_the_gap": 0.065, "electronic_polarisability_Å3_per_formula_unit": 9.65, "static_permittivity_tensor": [[8.58, 0, -4.5], [0, 4.26, 0], [-4.5, 0, 10.0]], "electronic_permittivity_tensor": [[2.85, 0, 0.11], [0, 2.71, 0], [0.11, 0, 2.96]], "born_charges_e": [{"site": "Co", "mean": 2.1, "tensor": [[1.87, 0, -0.2], [0, 2.08, 0], [-0.14, 0, 2.36]]}, {"site": "O", "mean": -1.18, "tensor": [[-1.05, 0, -0.19], [0, -1.48, 0], [-0.18, 0, -1.01]]}, {"site": "H", "mean": 0.61, "tensor": [[0.65, 0.35, 0.2], [0.35, 0.64, 0.29], [0.18, 0.23, 0.55]]}, {"site": "Cl", "mean": -1.1, "tensor": [[-1.18, 0, -0.11], [0, -0.84, 0], [-0.11, 0, -1.28]]}], "infrared_active_frequencies_cm-1": [114, 182, 188, 213, 244, 304, 398, 520, 644, 1605, 3505, 3579], "permittivity_that_each_adds": [2.17, 0.44, 0.08, 0.66, 0.44, 0.85, 0.02, 0.0, 0.03, 0.02, 0.03, 0.04], "other_optical_frequencies_cm-1": [-25, 147, 149, 201, 221, 360, 389, 558, 640, 1640, 3508, 3553], "highest_polar_longitudinal_frequency_cm-1": 3650}, "measured": ["Measured: refractive index 1.62."], "ground_state": {"method": "r²SCAN+U+rVV10", "program": "dft", "energy_above_hull_meV_per_atom": 2, "magnetic_order": "antiferromagnetic"}, "notes_on_the_results": {"notes": ["Of the 4.78 that the ions add to the mean permittivity, 2.17 comes from the vibration at 114 cm⁻¹ (kinetic energy 65% O and 35% Co), 0.85 from that at 304 cm⁻¹ (89% H) and 0.66 from that at 213 cm⁻¹ (37% Co, 27% Cl, 20% O and 16% H).", "The lowest optical vibration's kinetic energy is 49% Cl and 49% O, and the highest one's 92% H.", "The lowest frequency is too near zero to tell whether the crystal would distort, since for such a vibration a real one under 33 cm⁻¹ can't be told from an imaginary one.", "The structure's symmetry forbids piezoelectricity.", "For comparison, the crystal was relaxed again and calculated wholly in PBEsol, with a U of 3.32 eV on Co, without dispersion forces. Its volume there is 5.1% larger. Its gap on the k-mesh is then 2.77 eV. That gives a mean electronic permittivity of 3.04 and a static one of 6.16, with the lowest vibration at 49 cm⁻¹. That relaxation, and any run in PBEsol with phonons or Berry phases, count in this record's times, but not in its values."]}, "run_times": {"this_property": ["r²SCAN+U+rVV10 finite-difference Γ-point phonons with their ground state (18 atoms, 48 k-points, spin-polarised): 88 min on 16 vCPUs (Intel Xeon).", "r²SCAN+U+rVV10 single point with Berry-phase polarisation, 16 runs (18 atoms, 84 k-points, spin-polarised): 10 to 63 s each on 16 vCPUs (Intel Xeon), summing to 8.4 min.", "HSE06 single point (18 atoms, 12 k-points, spin-polarised): 15 s on 16 vCPUs (Intel Xeon).", "HSE06 DFPT permittivity and Born charges with their ground state (18 atoms, 12 k-points, further k-points of its own for the field's response, spin-polarised): 4.8 min on 16 vCPUs (Intel Xeon).", "PBEsol+U single point, 4 runs (18 atoms, spin-polarised): from 7 s (24 k-points, light settings) to 15 s (48 k-points) on 4 vCPUs (AMD EPYC), summing to 47 s.", "PBEsol+U search for the lowest filling of the orbitals, 2 runs (18 atoms, 12 k-points, spin-polarised, light settings): 5 to 40 s each on 4 vCPUs (AMD EPYC).", "PBEsol+U relaxation, 3 runs (18 atoms, spin-polarised): from 8 s (48 k-points, 2 steps) to 20 s (48 k-points, 12 steps) on 16 vCPUs (AMD EPYC), summing to 46 s.", "PBEsol+U single point with band energies, 2 runs (18 atoms, 180 k-points, spin-polarised): 7 s (bands at 41 k-points) and 13 s (bands at 104 k-points) on 16 vCPUs (AMD EPYC).", "PBEsol+U DFPT Γ-point phonons, permittivity and Born charges with their ground state (18 atoms, 72 k-points, 192-point k-mesh for the field's response in a reduced basis, 288-point k-mesh for the sum of the electric susceptibility, spin-polarised): 7.5 min on 16 vCPUs (Intel Xeon).", "Together these used 29 vCPU-hours."]}}